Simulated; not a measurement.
{"material": "amorphous Ta₇₆Ni₁₂Si₁₂", "nominal_atomic_percent": {"Ni": 12.0, "Si": 12.0, "Ta": 76.0}, "how_its_cells_were_made": "The learned potential PET-MAD-S 1.6 cooled 6 melts of about 100 atoms (starting temperature 3000 to 3400 K) at 33 to 38 K/ps, with its pressure corrected to DFT's, to 45% of their starting temperature, and then to 300 K in a few ps. VASP, in r²SCAN at one k-point, without spin, then relaxed each glass's atoms and volume at 0 K. So fast a quench leaves more disorder than a real glass has, and the composition may really crystallise or unmix.", "cell": "Number 4 of 6. One cell's values scatter about the glass's.", "atoms_in_the_cell": {"Ni": 12, "Si": 12, "Ta": 76}, "structure": {"method": "A learned potential's quench, relaxed in r²SCAN by VASP.", "cubic_cell_side_angstrom": 11.911, "positions_angstrom": {"Ni": [[7.87, 9.63, 4.22], [0.9, 1.57, 1.34], [2.88, 9.0, 6.38], [2.6, 9.54, 9.02], [5.06, 9.48, 10.26], [3.27, 10.15, 1.74], [10.35, 5.98, 8.57], [1.19, 9.64, 4.75], [11.71, 6.38, 2.1], [5.34, 8.93, 5.16], [6.0, 6.06, 11.04], [10.33, 5.21, 6.19]], "Si": [[6.04, 7.43, 6.63], [3.14, 7.57, 1.34], [3.8, 4.24, 4.33], [7.57, 9.49, 11.14], [10.85, 10.43, 2.63], [2.78, 7.49, 8.09], [1.0, 3.38, 7.58], [1.71, 11.61, 10.03], [7.21, 8.05, 2.68], [10.39, 6.57, 10.68], [9.54, 0.91, 9.19], [10.31, 7.54, 6.88]], "Ta": [[5.09, 5.84, 8.31], [8.11, 7.19, 0.19], [9.79, 7.82, 2.61], [8.01, 9.04, 6.9], [5.03, 1.01, 7.63], [5.95, 5.11, 5.44], [10.87, 2.56, 5.96], [2.83, 0.47, 0.33], [2.51, 2.09, 9.31], [7.31, 11.01, 8.93], [3.29, 6.39, 5.75], [8.07, 5.95, 7.39], [4.94, 9.75, 7.67], [4.82, 2.23, 0.3], [8.12, 1.31, 6.94], [7.13, 0.7, 3.57], [1.22, 4.33, 5.06], [8.45, 6.99, 4.94], [0.37, 11.04, 0.45], [0.28, 11.76, 5.48], [7.64, 5.52, 2.76], [6.65, 11.21, 5.81], [6.67, 7.83, 9.31], [2.52, 11.55, 7.5], [0.48, 9.31, 7.26], [8.1, 5.03, 9.91], [1.09, 6.42, 0.02], [4.37, 11.82, 9.89], [3.11, 8.49, 3.85], [2.37, 5.11, 9.26], [2.43, 1.74, 5.48], [9.6, 0.25, 4.4], [9.44, 2.73, 11.38], [5.43, 2.17, 5.29], [5.79, 11.2, 0.22], [5.55, 10.04, 2.89], [11.88, 1.53, 10.84], [9.35, 8.54, 9.32], [7.06, 4.05, 0.33], [3.67, 3.79, 7.01], [2.09, 5.74, 2.8], [10.34, 0.83, 1.57], [8.25, 3.63, 5.23], [9.01, 3.01, 2.5], [4.51, 0.69, 2.75], [7.45, 1.3, 1.01], [0.68, 5.98, 7.26], [11.76, 4.31, 10.17], [2.16, 9.3, 11.45], [3.71, 7.18, 10.58], [5.92, 3.36, 2.83], [4.86, 3.8, 10.05], [3.84, 11.18, 5.09], [0.86, 8.7, 2.21], [2.78, 2.74, 2.52], [0.09, 0.95, 8.08], [2.25, 3.62, 11.71], [9.13, 11.53, 11.3], [9.66, 3.41, 8.23], [11.88, 2.14, 3.6], [11.72, 3.7, 1.21], [10.45, 4.99, 3.74], [10.38, 9.39, 4.96], [0.57, 7.62, 9.54], [1.72, 11.71, 3.06], [8.26, 10.28, 1.72], [9.92, 11.04, 7.17], [7.05, 1.78, 10.07], [6.63, 3.49, 7.68], [4.37, 5.21, 0.93], [10.59, 8.83, 0.12], [9.77, 5.29, 0.83], [0.13, 7.16, 4.73], [11.33, 10.48, 9.66], [5.04, 6.7, 3.24], [5.56, 8.23, 0.65]]}}, "density": {"method": "The volume that VASP's r²SCAN gave after the learned potential's quench.", "known_error": "Against 31 measured amorphous metals it was 3% high on average, and its root-mean-square error in a change was 9%.", "g_per_cm3": 14.5}, "resistivity": {"method": "Calculated by the Kubo–Greenwood formula, in r²SCAN without spin, by our plane-wave PAW DFT code, at 500 eV on a shifted 3×3×3 mesh. The formula's delta function is broadened to a half-width of 0.1 eV at 1/e of its height. The conductivity is averaged over the axes. The structure is VASP's relaxed one, with no thermal motion, so the temperature enters only by the Fermi function. Spin–orbit coupling, localisation beyond the cell, and a real sample's impurities, voids and surfaces are left out.", "known_error": "It narrowly missed our bar on 93 measured amorphous metals with under 40% of Mn, Fe and Co. It was about 10% low on average, and the root-mean-square error of the logarithm was 26% (32% among films), against 53% for one constant. By a split made afterwards, the 71 that are based on transition metals give 21% against 28%, with 83% of clearly different pairs in the right order, where our bar is 85%. All ten that measure over 300 µΩ cm came out at 0.4 to 0.7 of that. Only one of the 93 held nitrogen, and none was a boride or phosphide of an early transition metal.", "at_300_k_microohm_cm": 164.0, "at_other_broadenings_microohm_cm": {"0.05 eV": 160.0, "0.2 eV": 158.0, "0.4 eV": 151.0}, "notes_on_the_results": {"cautions": ["Among the checked alloys that were calculated at 100 to 200 µΩ cm, one constant did as well as this method (22%), so a small difference from another such alloy may not be real."]}}, "density_of_states": {"method": "Our sums over the same levels, in r²SCAN without spin, by our plane-wave PAW DFT code, each broadened by exp(−x²/s²) with s = 0.15 eV, and counting both spins.", "known_error": "It wasn't checked against measurements. A measured Sommerfeld coefficient is larger than the bare one, by the electrons' coupling to vibrations and spins.", "at_the_fermi_level_per_ev_and_atom": 0.75}, "run_times": ["r²SCAN ground state and Kubo–Greenwood sums in our DFT code (100 atoms): 351 s on 16 vCPUs (AMD EPYC)."]}